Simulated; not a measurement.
{"formula": "Li2PdAl", "space_group": "F-43m", "property": "Bader charges", "method": {"name": "r²SCAN, with Bader's analysis of the density", "program": "our DFT code", "known_error": "In our tests on over 100 crystals, our DFT code's and VASP's mean charges of an element differed by 0.01 e in the median, and by about 0.3 e at most, in perchlorates, where our DFT code's match a calculation with all the electrons."}, "notes": ["A Bader charge is not an oxidation state: in a salt it's usually smaller, and in an alloy it also counts how the atoms share the space.", "Our own script averages the atoms' charges, and gives any maximum of the density on a bond between two like atoms of a non-metal or metalloid to those atoms.", "Electrons between the atoms, as in an electride, count as an atom's unless the density has a maximum there."], "values": {"mean_charges_e": {"Li": 0.84, "Pd": -2.5, "Al": 0.83}, "mean_basin_volumes_Å3": {"Li": 3.4, "Pd": 34.3, "Al": 14.8}}, "structure": {"cell": {"a": 6.066}, "sites": [["Li", "4a", 0, 0, 0], ["Li", "4c", 0.25, 0.25, 0.25], ["Pd", "4b", 0.5, 0.5, 0.5], ["Al", "4d", 0.75, 0.75, 0.75]], "relaxed_in": "r²SCAN", "starting_structure": "a measured one from the Crystallography Open Database"}, "ground_state": {"method": "r²SCAN", "program": "our DFT code", "energy_above_hull_meV_per_atom": 11, "magnetic_order": "none"}, "run_times": {"this_property": ["Our DFT code, r²SCAN single point with Bader charges (4 atoms, 16×16×16 k-mesh): 9 s on 4 vCPUs (AMD EPYC)."]}}